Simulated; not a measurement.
{"subject": "Diffusion of one Ru adatom on one layer of pseudomorphic Pd on W(110)", "series": ["Adatoms on one layer of pseudomorphic Pd on W(110), in which the adatom changes", "Ru adatoms on W(110), with a pseudomorphic cap beneath them, in which the cap changes"], "substrate": "The cell has Pd₁₆W₄₈ and one adatom, in 10.95 × 10.95 Å at 109°, and is 22.2 Å high. It was cut from the bcc crystal (a = 3.162 Å in r²SCAN+rVV10), with close-packed rows along x, and its lowest 32 atoms are held. The added element's arrangement is a chosen model, begun on the sites that continue the metal's own stacking, and wasn't compared with others, such as mixed, clustered or misfitted ones. The clean slab was relaxed in each semilocal method, also from one random shake, after which it distorted by up to 0.50 Å in r²SCAN+rVV10 (which lowers the cell by 0.97 eV). Each method keeps its own lowest structure, and the others' began from r²SCAN+rVV10's. No other reconstruction was tried, whatever the real face does.", "method": {"r²SCAN+rVV10": "Plane-wave PAW in the DFT code, with a cutoff of 450 eV (the middle of a smooth one), 3 × 3 k-points centred on Γ, Gaussian smearing of 0.15 eV extrapolated to zero, and a dipole correction. Spin is collinear, with a free moment. Each site and saddle is converged to 0.03 eV/Å on DFT's own forces, and each saddle's DFT curvature along its path is negative or nearly zero, unless a doubt says otherwise. Forces had an SCF tolerance of 1e-6 eV an atom, which is looser than the default. Each energy had the default, and the program's search for lower electronic states.", "PBEsol": "Converged in the same way at its own lattice constant (-0.2%), with a cutoff of 420 eV. Its points began at r²SCAN+rVV10's, and it had no search of its own for other sites or paths.", "RPBE": "Converged in the same way at its own lattice constant (+1.1%), with a cutoff of 420 eV. Its points began at r²SCAN+rVV10's, and it had no search of its own for other sites or paths.", "search": "The learned potential PET-MAD-S v1.6.0 and then PET-OMat-S v1.0.0, corrected to this case's 14 r²SCAN+rVV10 points, proposed the structures. From 9 unlike places it found 1 site and traced 2 paths between sites, and 2 exchanges with one surface atom, of which DFT followed the lowest if it came within about 0.6 eV of the hops. Every energy here is DFT's, but which sites a saddle joins, and the stability of each point in other directions, rest on that corrected potential. An exchange that DFT didn't follow can still end far below the adatom's lowest site.", "left_out": "The energies have no zero-point or thermal part, and no spin–orbit coupling. The cell is neutral, and the surface has no defects but those named."}, "known_errors": ["No measurement on a strained, capped, alloyed or partly covered metal was compared. Against 87 measured barriers on flat faces, mostly of metals, r²SCAN+rVV10's median error is 26% (0.08 eV), more often too high than too low, which misses our mark of 20%. Between cases that share an adatom or a substrate and differ by over 0.1 eV, it has the right order in 169 of 186 pairs, with a mean error of 47% of the mean difference. The measurements have errors too, and those of different laboratories sometimes differ severalfold. On the 67 that all three have, the median errors are 25% in r²SCAN+rVV10, 26% in PBEsol and 19% in RPBE.", "Against 26 measured adsorption energies of metal atoms, nearly all on metals, r²SCAN+rVV10's median error is 26% (0.53 eV; always guessing the measured median gives 15%), and it binds too strongly in 21. That misses our mark of 10%.", "A harder search from other starts, begun on another potential, was made for 24 random cases of this sort. It changed none of 31 barriers by over 0.03 eV, and 2 more had a value in only one of the searches. Rearranged structures are only met by chance, and it met one over 0.1 eV below the usual search's lowest in 1 of those cases. In one its lowest site was 1.6 eV (20%) higher.", "In 15 random cases on flat metals, two more layers with a finer k-mesh and more vacuum changed barriers by a mean of 0.01 eV (2% of their mean size) and at most 0.03 eV, and adsorption energies by a mean of 0.04 eV (1% or less of their mean size) and at most 0.14 eV. In 1 case the larger cell gave no barrier. In one more the two cells' lowest sites were unlike structures, 2.8 eV apart.", "In 11 random cases on flat metals, a wider cell changed barriers by a mean of 0.01 eV (3% of their mean size) and at most 0.07 eV, and adsorption energies by a mean of 0.04 eV (1% of their mean size) and at most 0.11 eV. In one more the two cells' lowest sites were unlike structures, 1.1 eV apart."], "meanings": "An adsorption energy is from the clean slab and the free atom, and is negative where the atom binds. A barrier for hopping is the highest saddle on the lowest route that was found from the adatom's lowest site to a copy of it, less that site's energy. A structure counts as rearranged, and not as a site, if an atom of the slab has left its place, or if the adatom lies over 2 Å below where it would touch the slab from above (by covalent radii).", "energies_eV": {"barrier for hopping, in the easiest direction": {"r²SCAN+rVV10": 0.401, "PBEsol": 0.522, "RPBE": 0.364}, "adsorption energy": {"r²SCAN+rVV10": -3.596, "PBEsol": -4.245, "RPBE": -2.878}}, "agreement_between_methods": ["The barrier for hopping spans 0.158 eV among these 3 methods, or 37% of their mean size.", "The adsorption energy spans 1.367 eV among these 3 methods, or 38% of their mean size.", "They agree on the sign of each energy that more than one of them gives."], "rates_per_second": {"about": "At 25, 100, 250 and 400 °C, for crossing one copy of that saddle from the site that its barrier counts from, by transition-state theory with no tunnelling or recrossing. Every method takes r²SCAN+rVV10's prefactors, which treat the adatom alone, on a held slab, as a quantum harmonic oscillator. The prefactors haven't been checked against measurements, and an error of 0.1 eV in a barrier changes a rate 49-fold at 25 °C and 5.6-fold at 400 °C.", "hopping, in the easiest direction": {"prefactor": "2.4e12, 2.4e12, 2.4e12, 2.4e12 (from vibrations of 2.1, 3.5 and 4.4 THz at the site, and 2.8 and 4.8 THz across the saddle)", "r²SCAN+rVV10": "3.9e5, 9.0e6, 3.2e8, 2.3e9", "PBEsol": "3.5e3, 2.1e5, 2.2e7, 2.9e8", "RPBE": "1.7e6, 2.9e7, 7.3e8, 4.4e9", "fastest_over_slowest": "4.7e2, 1.4e2, 33, 15"}}, "routes_in_r²SCAN+rVV10": {"barrier for hopping, in the easiest direction": "Routes of this height span the whole plane. On the corrected potential one of them has 1 move, of 2.7 Å, and advances by (2.7, 0.0) Å."}, "sites_and_saddles_in_r²SCAN+rVV10": {"lowest site": {"place": "a long bridge (the lattice's own site)", "nearest_neighbours_A": "2 Pd at 2.54, 1 Pd at 2.72, 1 Pd at 2.80", "height_over_the_clean_slab's_outermost_atom_A": 1.83, "most_displaced_atom_of_the_slab": "Pd, by 0.17 Å", "adatom's_Bader_charge_e": 0.16, "adatom's_Hirshfeld_moment_muB": 2.75, "cell's_moment_muB": 2.91, "change_in_the_work_function_eV": -0.14, "atoms_around_the_adatom_A": "Ru 0.00 0.00 0.00; Pd -0.95 -1.46 -1.84; Pd 1.06 1.39 -1.84; Pd -1.69 1.20 -1.75; Pd 1.76 -1.24 -1.79; W -0.35 0.24 -3.90"}, "saddle of the hop": {"energy_over_the_lowest_site_eV": 0.401, "place": "a short bridge", "nearest_neighbours_A": "1 Pd at 2.51, 1 Pd at 2.52", "height_over_the_clean_slab's_outermost_atom_A": 2.05, "most_displaced_atom_of_the_slab": "Pd, by 0.16 Å", "adatom's_Bader_charge_e": 0.14, "adatom's_Hirshfeld_moment_muB": 2.87, "cell's_moment_muB": 2.77, "change_in_the_work_function_eV": -0.21, "adatom's_rough_share_of_the_motion_along_the_path": 0.96, "atoms_around_the_adatom_A": "Ru 0.00 0.00 0.00; Pd -0.47 1.31 -2.10; Pd 0.59 -1.30 -2.07; Pd -2.09 -1.24 -1.98; Pd 2.25 1.18 -1.99; Pd -3.18 1.25 -2.04; Pd 3.32 -1.33 -2.02"}}, "clean_surface": {"work_function_eV": {"r²SCAN+rVV10": 4.41, "PBEsol": 4.53, "RPBE": 4.19}, "top_layer's_d_band_centre_from_the_Fermi_level_eV": {"r²SCAN+rVV10": {"Pd": -2.68}}}, "free_atom": {"moment_muB": {"r²SCAN+rVV10": 4.0, "PBEsol": 4.0, "RPBE": 4.0}}, "run_times": ["r²SCAN+rVV10 relaxation of a bulk metal in the DFT code (1 atoms): 9 s on 8 vCPUs (AMD EPYC).", "r²SCAN+rVV10 relaxation of a clean slab (64 atoms): 423 s on 16 vCPUs (AMD EPYC).", "search for sites and paths on the learned potential PET-MAD-S v1.6.0 (65 atoms): 208 s on 8 vCPUs (AMD EPYC).", "r²SCAN+rVV10 single points that steer the search in the DFT code, 5 runs (65 atoms): 182 to 279 s each on 16 vCPUs (AMD EPYC, Intel Xeon).", "search for sites and paths on the learned potential PET-OMat-S v1.0.0, corrected to the DFT points so far, 2 runs (65 atoms): 153 to 252 s each on 8 vCPUs (AMD EPYC, Intel Xeon).", "r²SCAN+rVV10 points that settle a minimum, and its search for lower states, in the DFT code (65 atoms): 1,043 s on 16 vCPUs (Intel Xeon).", "r²SCAN+rVV10 points that settle a saddle, and its search for lower states, in the DFT code (65 atoms): 1,521 s on 16 vCPUs (Intel Xeon).", "r²SCAN+rVV10 single point of a clean slab, with the search for lower states, in the DFT code (64 atoms): 383 s on 16 vCPUs (AMD EPYC).", "r²SCAN+rVV10 states of a free atom in the DFT code (1 atoms): 40 s on 8 vCPUs (AMD EPYC).", "r²SCAN+rVV10 single points for the adatom's vibrations in the DFT code, 2 runs (65 atoms): 445 to 637 s each on 16 vCPUs (AMD EPYC).", "PBEsol relaxation of a bulk metal in the DFT code (1 atoms): 8 s on 8 vCPUs (AMD EPYC).", "PBEsol relaxation of a clean slab, 2 runs (64 atoms): 24 to 193 s each on 16 vCPUs (AMD EPYC).", "PBEsol single point of a clean slab, with the search for lower states, in the DFT code (64 atoms): 209 s on 16 vCPUs (AMD EPYC).", "PBEsol states of a free atom in the DFT code (1 atoms): 14 s on 8 vCPUs (AMD EPYC).", "PBEsol points that settle a minimum, and its search for lower states, in the DFT code (65 atoms): 270 s on 16 vCPUs (AMD EPYC).", "PBEsol points that settle a saddle, and its search for lower states, in the DFT code (65 atoms): 904 s on 16 vCPUs (Intel Xeon).", "RPBE relaxation of a bulk metal in the DFT code (1 atoms): 7 s on 8 vCPUs (AMD EPYC).", "RPBE relaxation of a clean slab, 2 runs (64 atoms): 25 to 212 s each on 16 vCPUs (AMD EPYC).", "RPBE single point of a clean slab, with the search for lower states, in the DFT code (64 atoms): 267 s on 16 vCPUs (AMD EPYC).", "RPBE states of a free atom in the DFT code (1 atoms): 16 s on 8 vCPUs (AMD EPYC).", "RPBE points that settle a minimum, and its search for lower states, in the DFT code (65 atoms): 195 s on 16 vCPUs (AMD EPYC).", "RPBE points that settle a saddle, and its search for lower states, in the DFT code (65 atoms): 808 s on 16 vCPUs (Intel Xeon)."]}